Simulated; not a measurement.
{"step": "Ni(Cp)* → Ni* + (Cp)*", "abbreviations": {"Cp": "cyclopentadienyl, C5H5"}, "face": "Ni(111)", "about": "Part of a network of reactions for the thermal atomic layer deposition of Ni on itself. The slab was cut from the crystal at rev-vdW-DF2's lattice (a = 3.497 Å), and is 6.1 Å thick, with its lowest 50% of atoms held. It's a magnet in rev-vdW-DF2, with up to 0.7 μB on an atom, and the learned potentials that proposed its structures take no spin. In rev-vdW-DF2's tests of this slab with Cl, CO and an adatom, a finer k-mesh than the energies' moved an energy of adsorption by up to 0.01 eV (0.8%), a wider cell (where the site was the same) by 0.007 eV (0.4%), and more held layers by 0.01 eV (0.6%), where the percentages are of those energies' mean size. r²SCAN+rVV10 makes the clean slab a stronger magnet than rev-vdW-DF2 does (0.81 μB an atom against 0.65), and can stand apart on it: counted from CH₄ and H₂, it puts a C atom 0.48 eV higher, against at most 0.13 on the pure metals without spin.", "method": "Plane-wave PAW DFT in our DFT code. rev-vdW-DF2 made the structures and vibrations, from starts that learned potentials proposed, and r²SCAN+rVV10, optB88-vdW and RPBE are single points on those structures. optB88-vdW is close kin to rev-vdW-DF2, so their agreement shows little, and RPBE has no dispersion, so it binds large fragments too weakly. A star marks what is adsorbed. Each fragment is alone in its cell on a clean face, where a film that grows is crowded and rough. Energies are electronic, with no zero-point energy unless they say so. The slab is Ni64, with its lowest 32 atoms held, in a cell of 0.85 nm² by 22.5 Å, with a dipole correction. Its k-mesh is 2×2 shifted for structures and 3×3 shifted for energies, which are extrapolated from a Gaussian smearing of 0.2 eV. Each energy had a search for lower electronic states. rev-vdW-DF2's also tested for a magnet, and the other methods have spin only where it found one. Wavenumbers are with the slab held still, so by the reduced mass the stretch of a bond to one of its atoms is too low, by up to about half where that atom is much the lighter. Reactants and products are each at their lowest found, and apart, from runs that aren't among those timed here. Atoms count as bonded within 1.22 times the sum of their covalent radii plus 0.1 Å, and hollows of different stacking aren't told apart.", "search": "The learned potential PET-MAD began 32 scans, and refined the lowest, which it also tried at 24 other places. Another learned potential climbed from 32 copies of the lowest tops. DFT tried 3 of the lowest paths, and a lower one may exist. Moves between sites and conformers are taken to be faster than the step. One calculator jumped between all these structures, which is the likely cause of any warning on its trajectory's energy.", "known_errors": ["Against 15 barriers of small molecules on Ru, Rh, Ir and NiAl, derived from measurements (three are those of functionals that match molecular beams, one of them RPBE), the mean absolute error was 0.41 eV (46% of the mean size) in rev-vdW-DF2, 0.50 (55%) in r²SCAN+rVV10, 0.35 (39%) in optB88-vdW and 0.16 (18%) in RPBE. On average rev-vdW-DF2 put the 7 from the gas 0.56 eV (77%) too low, the 5 splittings on the surface 0.29 eV (31%) too low and the 3 recombinations 0.28 eV (22%) too high. In rev-vdW-DF2, 29 differences between them of over 0.2 eV (0.87 on average) were 58% off, and 86% had the right sign. So rev-vdW-DF2 missed our pass mark (0.2 eV and 25%, with differences under 50% off and 85% right in sign). RPBE met it. Trends between faces are barely tested. No measured case had a halogen, a precursor or a large ligand, or was on Mo or a silicide.", "In all 26 whole reactions that were checked against tabulated enthalpies (of metal halides, carbonyls and RuO₄), all four methods put the way from the gaseous precursor to the film too far uphill, by a mean 1.6 to 1.9 eV a molecule (47% to 57% of the mean size). Their spread doesn't show this error, and how it's shared among the steps is unknown.", "A random 162 steps were searched again on PET-MAD alone, about three times as hard and from another seed. In rev-vdW-DF2 its top was over 0.1 eV lower (about 14% of a typical barrier) in 24, and that much higher in 11. Only 10 of the lower ones were converged saddles that lead to the products, and those were at most 0.5 eV lower.", "As a test of the program alone, VASP made r²SCAN+rVV10 single points on the same structures for 1099 steps of smaller fragments without spin. Its barriers differed from our DFT code's by a mean 0.004 eV (0.6% of their mean size), and by at most 0.03."], "outcome": "The top is a saddle that was converged on DFT's forces, with a negative curvature along its mode. DFT relaxations from its two sides gave the structures before and after it. Those could stop at 0.05 eV/Å, so either may be a shelf and no true minimum.", "top_above_the_reactants_eV": {"rev-vdW-DF2": 0.41, "r²SCAN+rVV10": 0.49, "optB88-vdW": 0.5, "RPBE": 1.14, "range": "0.73 eV, 115% of their mean size (0.09 eV without RPBE)"}, "reaction_energy_eV": {"rev-vdW-DF2": 0.13, "r²SCAN+rVV10": 0.18, "optB88-vdW": 0.22, "RPBE": 0.79, "range": "0.66 eV, 200% of their mean size (0.09 eV without RPBE)", "signs": "agree"}, "rates": {"about": "By transition-state theory, at kT/h over the highest in free energy of the top and the two sides, with no tunnelling, diffusion or count of equivalent paths. Where two fragments meet, a constant is per site, and is to be multiplied by both coverages. The adsorbate's atoms vibrate harmonically on a rigid slab, with imaginary modes and those under 50 cm⁻¹ raised to that, which understates the entropy of what is loosely bound.", "°C": [200, 300, 400], "forward": {"rev-vdW-DF2_zero_point_change_to_the_top_eV": -0.09, "rev-vdW-DF2_prefactor_over_the_top_at_300_°C_per_s": "3.6e+11", "log10_rate_constant_per_s": {"rev-vdW-DF2": [8.2, 8.8, 9.2], "r²SCAN+rVV10": [7.3, 8.0, 8.6], "optB88-vdW": [7.1, 7.9, 8.5], "RPBE": [0.3, 2.3, 3.7], "range": [7.9, 6.5, 5.5], "range_without_RPBE": [1.1, 0.9, 0.7]}}, "backward": {"rev-vdW-DF2_zero_point_change_to_the_top_eV": -0.03, "rev-vdW-DF2_prefactor_over_the_top_at_300_°C_per_s": "1.6e+12", "log10_rate_constant_per_s": {"rev-vdW-DF2": [9.6, 10.0, 10.4], "r²SCAN+rVV10": [9.1, 9.7, 10.0], "optB88-vdW": [9.4, 9.9, 10.3], "RPBE": [8.7, 9.3, 9.7], "range": [0.9, 0.7, 0.7], "range_without_RPBE": [0.5, 0.3, 0.4]}}}, "in_rev-vdW-DF2": {"apart": {"Ni(Cp)*": "Ni to 3 Ni", "Ni*": "Ni to 3 Ni", "(Cp)*": "C to 1 Ni (×5)"}, "along_the_path": {"before": {"eV_against_the_top_on_the_structures_mesh": -0.16, "parting_Ni1–C2_Å": 1.96, "bonded": "Ni to 3 Ni; C to 1 Ni (×5)"}, "top": {"eV_against_the_top_on_the_structures_mesh": 0.0, "parting_Ni1–C2_Å": 2.63, "bonded": "Ni to 4 Ni; C to 1 Ni (×5)"}, "after": {"eV_against_the_top_on_the_structures_mesh": -0.14, "parting_Ni1–C2_Å": 3.58, "bonded": "Ni to 3 Ni; C to 1 Ni (×5)"}}, "at_the_top": {"bonds_to_the_slab_Å": {"Ni1–Ni(s)": [2.24, 2.24, 2.53, 2.65], "C2–Ni(s)": [1.98], "C4–Ni(s)": [2.1], "C6–Ni(s)": [2.05], "C8–Ni(s)": [2.05], "C10–Ni(s)": [2.11]}, "own_bonds_Å": {"C2–C4": 1.48, "C4–C6": 1.44, "C6–C8": 1.47, "C2–C10": 1.48, "C8–C10": 1.44}, "bader_charge_e": -0.27, "bader_charges_e": {"Ni1": 0.1, "C2": -0.13, "C4": -0.12, "C6": -0.12, "C8": -0.12, "C10": -0.12}, "work_function_eV": {"clean": 5.33, "with_it": 4.11}, "d_band_centre_of_the_bonded_atoms_when_clean_eV": -1.46, "moment_of_the_cell_μB": {"clean": 41.45, "with_it": 40.81}, "largest_move_of_a_slab_atom_Å": 0.19, "wavenumbers_cm-1": "70i 73 94 116 146 221 279 292 352 559 563 734 744 752 753 781 859 875 914 929 979 1002 1022 1190 1232 1272 1320 1328 2763 3069 3072 3080 3088", "structure_Å": "Ni1 0.00 0.00 1.72; C2 -2.25 1.30 2.08; H3 -1.52 0.88 2.81; C4 -2.43 2.76 2.05; H5 -1.66 3.45 2.42; C6 -3.84 3.06 2.07; H7 -4.27 3.98 2.46; C8 -4.57 1.78 2.07; H9 -5.59 1.69 2.46; C10 -3.60 0.71 2.05; H11 -3.81 -0.30 2.41; Ni(s) -0.76 -1.11 -0.07; Ni(s) -1.85 1.07 0.16; Ni(s) 1.70 -0.98 0.11; Ni(s) 0.58 1.21 -0.07; Ni(s) -3.16 3.29 0.15; Ni(s) -4.43 1.08 0.15"}}, "run_times": ["a search for a fragment's poses with the learned potential PET-MAD (75 atoms): 596 s on 16 vCPUs (AMD EPYC).", "a search for a step's saddles with the learned potential PET-MAD (75 atoms): 1,342 s on 16 vCPUs (AMD EPYC).", "rev-vdW-DF2 search for a saddle and its ends in our DFT code, with the learned potential PET-MAD choosing the steps (75 atoms): 1,115 s on 16 vCPUs (AMD EPYC).", "rev-vdW-DF2 relaxation of a slab in our DFT code (64 atoms): 78 s on 16 vCPUs (AMD EPYC).", "rev-vdW-DF2 single point on a slab in our DFT code, with a search for lower electronic states, 3 runs (64 to 75 atoms): 145 to 168 s each on 16 vCPUs (AMD EPYC, Intel Xeon).", "r²SCAN+rVV10 single point on a slab in our DFT code, with a search for lower electronic states, 2 runs (64 to 75 atoms): 550 to 1,633 s each on 16 vCPUs (Intel Xeon).", "optB88-vdW single point on a slab in our DFT code, with a search for lower electronic states, 2 runs (64 to 75 atoms): 127 to 158 s each on 16 vCPUs (AMD EPYC).", "RPBE single point on a slab in our DFT code, with a search for lower electronic states, 2 runs (64 to 75 atoms): 316 to 338 s each on 16 vCPUs (Intel Xeon).", "searches for saddles and their ends with a learned potential, and not DFT (75 atoms): 17 s on one shared H100.", "rev-vdW-DF2 force constants of an adsorbate by finite differences in our DFT code, 2 runs (75 atoms): 691 to 1,910 s each on 16 vCPUs (AMD EPYC, Intel Xeon)."]}